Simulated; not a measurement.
{"material": "HfNCl on GaGeTe", "family": "stacked monolayers of unlike semiconductors", "design": {"first": "GaGeTe", "second": "HfNCl"}, "what": "The band offsets of one monolayer on another. The barrier for an electron is the second sheet's conduction edge less the first's, and for a hole the first's valence edge less the second's. Where a sheet's two faces are of different elements, the one named last faces the other sheet. A polar sheet's free structure may be given either way up. No sheet's stability was tested. Structures are Cartesian, in Å.", "method": "Each free sheet is relaxed in r²SCAN+rVV10 within its structure type, after a rough relaxation in PBEsol. Its band edges against the vacuum are HSE06's, with r²SCAN's shift by spin–orbit coupling. A slightly strained common cell, relaxed in r²SCAN+rVV10, adds the dipole that joining makes. It stands for a twisted or incommensurate stack, on which the spacing and binding depend. The sheets' mixing of states and screening of each other are left out, as are excitons, and an alloy is one ordered cell. All is in VASP, without spin polarisation.", "check_against_measurements": {"summary": "No barrier for electrons was scored against a measurement in this family. Five between dichalcogenides of Mo, W or Pt were missed by 0.07 eV on average (Baranowski 2017, Li 2021, Catanzaro 2023, Zhao 2024, Zhang 2025). The one that was found for another sheet, from MoS₂ into BN, is converted from two measurements for holes that disagree (Xing 2020, Huberich 2026), and the calculation is 1.3 eV under their mean. The barrier for holes failed its check, mostly through doubtful measurements that it missed by up to 2.8 eV, as from WSe₂ into SnS₂ (Zribi 2019). It was 0.4 to 0.5 eV too small into BN from three dichalcogenides (Ulstrup 2019, Sushko 2020, Magorrian 2022), and 0.4 too large from MoSe₂ into PbI₂ (Xiao 2020). From WS₂ into GaS it is 0.97 eV, against 0.58 for stoichiometric GaS and 0.92 for a sulphur-poor film (Lu 2021). The least change below is a guess from those misses. No binding energy was checked.", "properties": {"barrier for electrons": {"bar": "unchecked", "least_change_taken_as_resolved": "0.6 eV"}}, "failed": {"barrier for holes": "an error in a change of 1.12 eV, against a bar of 0.35 and 1.07 for predicting no change, mostly through three doubtful measurements among nine"}}, "caution": "Some of these results are doubtful; see the notes after them.", "first": {"name": "GaGeTe", "formula": "GaGeTe", "structure_type": "a honeycomb of Ge between two of GaTe", "edges_against_the_facing_vacuum_eV": {"r2SCAN": {"valence": -5.167, "conduction": -3.912}, "HSE06": {"valence": -5.391, "conduction": -3.722}, "HSE06_with_spin_orbit_shift": {"valence": -5.299, "conduction": -3.714}}, "edges_in_this_cell's_zone": ["0.07 Å⁻¹ from Γ", "Γ"], "gap_eV": 1.585, "least_direct_gap_eV": 1.588, "vacuum_rise_from_far_to_facing_side_eV": 0.0, "before_relaxing": {"symbols": ["Ga", "Ge", "Te", "Ge", "Ga", "Te"], "cell": [[4.131088, 0.0, 0.0], [-2.065544, 3.577627, 0.0], [0.0, 0.0, 22.272338]], "positions": [[0.0, 0.0, 14.005395], [0.0, 0.0, 11.530852], [0.0, 2.385085, 15.272338], [2.065544, 1.192542, 10.741486], [2.065544, 1.192542, 8.266943], [0.0, 2.385085, 7.0]]}, "relaxed": {"symbols": ["Ga", "Ge", "Te", "Ge", "Ga", "Te"], "cell": [[4.049257, 0.0, 0.0], [-2.024629, 3.50676, 0.0], [0.0, 0.0, 22.171237]], "positions": [[0.0, 0.0, 13.910005], [0.0, 0.0, 11.484491], [0.0, 2.33784, 15.171237], [2.024629, 1.16892, 10.686745], [2.024629, 1.16892, 8.261232], [0.0, 2.33784, 7.0]]}}, "second": {"name": "HfNCl", "formula": "HfNCl", "structure_type": "like β-ZrNCl", "edges_against_the_facing_vacuum_eV": {"r2SCAN": {"valence": -6.909, "conduction": -4.247}, "HSE06": {"valence": -7.413, "conduction": -4.01}, "HSE06_with_spin_orbit_shift": {"valence": -7.421, "conduction": -4.048}}, "edges_in_this_cell's_zone": ["0.06 Å⁻¹ from Γ", "K"], "gap_eV": 3.373, "least_direct_gap_eV": 3.602, "vacuum_rise_from_far_to_facing_side_eV": -0.0, "before_relaxing": {"symbols": ["Cl", "Hf", "N", "N", "Hf", "Cl"], "cell": [[3.62, 0.0, 0.0], [-1.81, 3.135012, 0.0], [0.0, 0.0, 20.081532]], "positions": [[1.81, 1.045004, 7.0], [0.0, 0.0, 8.740766], [-0.0, 2.090008, 9.190766], [0.0, 0.0, 10.890766], [-0.0, 2.090008, 11.340766], [1.81, 1.045004, 13.081532]]}, "relaxed": {"symbols": ["Cl", "Hf", "N", "N", "Hf", "Cl"], "cell": [[3.563949, 0.0, 0.0], [-1.781974, 3.08647, 0.0], [0.0, 0.0, 20.210818]], "positions": [[1.781974, 1.028823, 7.0], [0.0, -0.0, 8.801975], [0.0, 2.057647, 9.250031], [0.0, -0.0, 10.960787], [0.0, 2.057647, 11.408844], [1.781974, 1.028823, 13.210818]]}}, "alignment": "type II, with electrons in HfNCl and holes in GaGeTe, 1.16 eV apart", "barriers_from_first_into_second_eV": {"electron": -0.427, "hole": 2.216}, "stack": {"principal_strains": [[0.0082, 0.0082], [-0.008, -0.008]], "spacing_A": 3.606, "rigid_binding_meV_per_A2": 12.4, "rise_of_second_sheet_by_the_dipole_eV": -0.093, "before_relaxing": {"symbols": ["Ga", "Ge", "Te", "Ge", "Ga", "Te", "Ga", "Ge", "Te", "Ge", "Ga", "Te", "Ga", "Ge", "Te", "Ge", "Ga", "Te", "Cl", "Hf", "N", "N", "Hf", "Cl", "Cl", "Hf", "N", "N", "Hf", "Cl", "Cl", "Hf", "N", "N", "Hf", "Cl", "Cl", "Hf", "N", "N", "Hf", "Cl"], "cell": [[7.07094, 0.0, 0.0], [3.53547, 6.123614, 0.0], [0.0, 0.0, 31.811055]], "positions": [[0.0, 0.0, 13.910005], [0.0, 0.0, 11.484491], [2.35698, -0.0, 15.171237], [4.71396, 4.082408, 10.686745], [4.71396, 4.082408, 8.261232], [2.35698, -0.0, 7.0], [3.53547, 2.041205, 13.910005], [3.53547, 2.041205, 11.484491], [5.89245, 2.041204, 15.171237], [4.71396, -1e-06, 10.686745], [4.71396, -1e-06, 8.261232], [5.89245, 2.041204, 7.0], [7.07094, 4.082409, 13.910005], [7.07094, 4.082409, 11.484491], [2.35698, 4.082409, 15.171237], [1.17849, 2.041204, 10.686745], [1.17849, 2.041204, 8.261232], [2.35698, 4.082409, 7.0], [2.077735, 1.190603, 24.811055], [2.077735, 3.231807, 23.00908], [3.84547, 2.211205, 22.561024], [2.077735, 3.231807, 20.850268], [3.84547, 2.211205, 20.402211], [2.077735, 1.190603, 18.600237], [5.613205, 1.190603, 24.811055], [5.613205, 3.231807, 23.00908], [7.38094, 2.211205, 22.561024], [5.613205, 3.231807, 20.850268], [7.38094, 2.211205, 20.402211], [5.613205, 1.190603, 18.600237], [3.84547, 4.25241, 24.811055], [0.31, 0.17, 23.00908], [5.613206, 5.273011, 22.561024], [0.31, 0.17, 20.850268], [5.613206, 5.273011, 20.402211], [3.84547, 4.25241, 18.600237], [7.38094, 4.25241, 24.811055], [3.84547, 0.17, 23.00908], [9.148675, 5.273011, 22.561024], [3.84547, 0.17, 20.850268], [9.148675, 5.273011, 20.402211], [7.38094, 4.25241, 18.600237]]}, "relaxed": {"symbols": ["Ga", "Ge", "Te", "Ge", "Ga", "Te", "Ga", "Ge", "Te", "Ge", "Ga", "Te", "Ga", "Ge", "Te", "Ge", "Ga", "Te", "Cl", "Hf", "N", "N", "Hf", "Cl", "Cl", "Hf", "N", "N", "Hf", "Cl", "Cl", "Hf", "N", "N", "Hf", "Cl", "Cl", "Hf", "N", "N", "Hf", "Cl"], "cell": [[7.07094, 0.0, 0.0], [3.53547, 6.123614, 0.0], [0.0, 0.0, 32.000299]], "positions": [[8.8e-05, -0.000531, 13.907315], [-6.5e-05, -0.000176, 11.473501], [2.358422, -0.005117, 15.154586], [4.713442, 4.083662, 10.679644], [4.715009, 4.080355, 8.247818], [2.35663, -0.000148, 7.000068], [3.534995, 2.041414, 13.908187], [3.535256, 2.040995, 11.473699], [5.894641, 2.046791, 15.149939], [8.250889, 6.123321, 10.679385], [8.247266, 6.123696, 8.247815], [5.892679, 2.040907, 7.0], [7.071238, 4.082691, 13.905425], [7.071279, 4.082506, 11.473884], [2.353412, 4.081924, 15.157252], [1.177561, 2.039974, 10.679462], [1.179621, 2.042956, 8.247748], [2.357094, 4.082658, 7.000088], [2.078408, 1.19109, 25.00028], [2.07772, 3.231932, 23.192679], [3.845398, 2.21102, 22.734977], [2.077231, 3.232543, 21.022837], [3.84506, 2.210964, 20.566265], [2.076332, 1.196867, 18.761277], [5.613871, 1.19118, 25.000299], [5.613359, 3.231851, 23.19273], [7.381078, 2.211046, 22.734884], [5.61308, 3.231569, 21.022883], [7.381066, 2.21099, 20.565791], [5.61163, 1.184293, 18.767417], [3.846073, 4.252901, 25.000257], [0.310161, 0.169782, 23.192895], [5.613086, 5.272624, 22.734974], [0.30998, 0.169514, 21.023414], [5.612703, 5.272471, 20.564936], [3.850626, 4.253547, 18.757257], [7.381627, 4.252918, 25.000225], [3.845332, 0.169666, 23.192798], [9.148589, 5.273149, 22.734943], [3.843984, 0.169125, 21.023126], [9.148265, 5.273551, 20.56546], [7.379383, 4.252581, 18.752049]]}}, "notes_on_the_results": {"warnings": ["One barrier is too near zero for this method to settle the type of alignment."]}, "run_times": ["r²SCAN+rVV10 relaxation of a free sheet in VASP, on 8×8 k-points (6 atoms): 556 s on 16 vCPUs (AMD EPYC).", "r²SCAN and HSE06 bands of a free sheet in VASP, on 12×12 k-points (6 atoms): 1,013 s on 16 vCPUs (AMD EPYC).", "r²SCAN bands of a free sheet with spin–orbit coupling in VASP, on 24×24 k-points (6 atoms): 362 s on 16 vCPUs (AMD EPYC).", "r²SCAN+rVV10 relaxation of a free sheet in VASP, on 9×9 k-points (6 atoms): 499 s on 16 vCPUs (AMD EPYC).", "r²SCAN and HSE06 bands of a free sheet in VASP, on 18×18 k-points (6 atoms): 1,221 s on 16 vCPUs (AMD EPYC).", "r²SCAN bands of a free sheet with spin–orbit coupling in VASP, on 36×36 k-points (6 atoms): 380 s on 16 vCPUs (AMD EPYC).", "r²SCAN+rVV10 search for the stack's spacing in VASP, on 3×3 k-points (42 atoms): 1,156 s on 16 vCPUs (Intel Xeon).", "r²SCAN+rVV10 relaxation of the stack in VASP, on 3×3 k-points (42 atoms): 1,475 s on 16 vCPUs (AMD EPYC).", "r²SCAN+rVV10 energy and dipole of the stack in VASP, on 3×3 k-points (42 atoms): 1,029 s on 16 vCPUs (Intel Xeon).", "r²SCAN+rVV10 energy and dipole of the stack's lower sheet in VASP, on 3×3 k-points (18 atoms): 293 s on 16 vCPUs (AMD EPYC).", "r²SCAN+rVV10 energy and dipole of the stack's upper sheet in VASP, on 3×3 k-points (24 atoms): 635 s on 16 vCPUs (AMD EPYC)."]}